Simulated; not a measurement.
{"formula": "C20H20S4Sn", "space_group": "I-4", "property": "band gap", "method": {"name": "HSE06, without phonons or spin–orbit coupling, but for the values that name the coupling", "program": "dft", "known_error": "In our tests on crystals of molecules or rare-gas atoms, HSE06's gap was 2 to 4.6 eV narrower than our G₀W₀'s and 3.8 narrower than one measured band gap, though 0.3 above one edge of absorption."}, "notes": ["The change that spin–orbit coupling makes to the gap is from HSE06 made self-consistent with it.", "Coordinates of k are in the reciprocal axes of the conventional cell."], "structure": {"cell": {"a": 11.426, "c": 7.587}, "sites": [["Sn", "2a", 0, 0, 0], ["C", "8g", 0.0032, 0.1585, 0.3396], ["C", "8g", 0.0127, 0.7058, 0.6116], ["C", "8g", 0.0391, 0.8581, 0.1713], ["C", "8g", 0.042, 0.7409, 0.4265], ["C", "8g", 0.1186, 0.6811, 0.3202], ["H", "8g", 0.0077, 0.6108, 0.6238], ["H", "8g", 0.0654, 0.0999, 0.4013], ["H", "8g", 0.0709, 0.2573, 0.6535], ["H", "8g", 0.08, 0.7358, 0.7041], ["H", "8g", 0.1016, 0.3343, 0.1497], ["S", "8g", 0.1352, 0.7475, 0.1198]], "relaxed_in": "r²SCAN+rVV10", "starting_structure": "a measured one from the Crystallography Open Database"}, "values": {"band_gap_eV": 4.65, "gap_type": "direct", "valence_top_at": "zone-boundary point k = (0.5, 0.5, 0)", "conduction_bottom_at": "zone-boundary point k = (0.5, 0.5, 0)", "least_direct_gap_eV": 4.65, "band_gap_with_spin_orbit_eV": 4.65, "least_direct_gap_with_spin_orbit_eV": 4.65}, "ground_state": {"method": "r²SCAN+rVV10", "program": "dft", "energy_above_hull_meV_per_atom": 217, "band_gap_eV": 3.88, "band_gap_with_spin_orbit_eV": 3.88, "magnetic_order": "none"}, "run_times": {"this_property": ["HSE06 single point with band energies, 2 runs (45 atoms, 3×3×3 k-mesh): 36 s (bands at 2 k-points) and 39 s (bands at 4 k-points) on 16 vCPUs (Intel Xeon).", "HSE06+SOC single point with band energies (45 atoms, 3×3×3 k-mesh, bands at 2 k-points): 4.0 min on 32 vCPUs (Intel Xeon).", "Together these used 2.5 vCPU-hours."]}}